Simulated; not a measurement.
{"property": "capture of carriers at a defect's level", "host": "4H-SiC", "formula": "SiC", "space_group": "P6_3mc", "defect": "F on a site of C", "symbol": "F_C", "level": "(+2/+1)", "lies_on": "the quasi-cubic site of C", "series": ["Capture at the levels of F_C in 4H-SiC", "Capture at the (+2/+1) level of F_C in 4H-SiC, alone and with a neighbouring defect", "Capture at the (+2/+1) level of defects on a site of C in 4H-SiC", "Capture at the (+2/+1) level of F on a group-IV site, in several hosts"], "method": "Every value is calculated by DFT, and not measured, in our plane-wave PAW DFT code. Each is under its method's name: the screened hybrid HSE06; DD-r²SCAN, which is r²SCAN with a share of 1/ε∞ = 0.151 of unscreened exact exchange; the middle-range hybrid HISS; or plain r²SCAN, whose gap is too narrow. The cell has 160 sites, on r²SCAN's lattice, with a shifted 2×2×2 k-mesh and smooth cutoffs centred on 510 eV (HSE06 and HISS) and 570 eV (DD-r²SCAN and r²SCAN). Each charge's start came from a search of many sites, shapes and spins in r²SCAN and HSE06, on an earlier build. HSE06 relaxed those starts. To find two states that a downhill path joins, one charge's structure is then given the other charge and relaxed. Each method relaxed both states at those spins, and followed each along the line through the minima, with closed shells kept unpolarised. Lower electronic states were searched for at both minima's structures, and not at the other points. The points take a looser SCF tolerance than the default, which moved a test's energy by under 0.2 meV. Where the carrier leaves its orbital on the defect, the difference of the two curves is extended as a straight line. Levels have Kumagai and Oba's correction (Phys. Rev. B 89, 195205), and count from that method's own band edges. The ions beyond the cell are added, as a second vibration that a point charge displaces, to the relaxation energies, Huang–Rhys factors, light, barriers and cross-sections. Cross-sections follow Alkauskas, Yan and Van de Walle (Phys. Rev. B 90, 075202), on each method's anharmonic curves. All take HSE06's electron–phonon coupling with the bands within 26 meV of the edge, uncorrected for the cell's charge, and a point charge's Sommerfeld factor at HSE06's harmonic mean mass. That analysis is by our own code. There is no spin–orbit coupling, dispersion term, vibrational entropy or narrowing of the gap by vibrations.", "lab_check": {"result": "This kind missed most of the marks that were set before it was compared with measurements. Only its levels passed. The figures are HSE06's, mostly for Si, Ge and GaN, and no gate oxide or silicon nitride was checked.", "levels": "Passed in HSE06 and DD-r²SCAN, and missed in the other two. 55 of 57 were found, and missed by 0.13 eV on average (10% of the gap), and by up to 0.67. DD-r²SCAN's missed by 0.13, HISS's by 0.18 and r²SCAN's by 0.28. Differences within a host missed by 0.14 eV, which is 90% of their mean size, though those over 0.2 eV had the right sign in 93% of pairs. The only three in oxides (Ga₂O₃ and ZnO) were all about 0.4 eV too shallow (34 to 71% of their depth). HSE06's gaps of GaN and AlN are 8% too narrow, and the other hybrids' 5 to 16% too wide. Oxides' gaps may be further off.", "relaxation_energies": "Missed. 20 were too large by 0.17 eV on average (53% of the measured mean), as an offset and not a factor, and the other hybrids' were larger still. In GaN about 0.07 eV of that comes from how the measured ones are defined. Changes within a host were good to 28%, and those over 0.1 eV had the right sign in 96% of pairs. Ten phonon energies were 37% too low, largely as they leave out the ions beyond the cell.", "light": "Missed. All 16 energies were too low, by 0.45 eV on average (17%; DD-r²SCAN's missed by 12% and HISS's by 11%) and by up to 1.3 in ZnO, though changes over 0.2 eV within a host all had the right sign. Ten widths in GaN were within 11% on average, but their order was unreliable.", "cross_sections": "Missed badly. 30 of 44 got a value. The 16 that release under three times their relaxation energy were off by a median factor of 10, and by up to 10⁵. The other 14 were off by a median factor of about 6,000, and by up to 10¹⁰ or more, nearly all too low, as were all 7 at attractive centres.", "barriers": "Missed. The cross-sections' own had a value for only 11, which missed by 0.02 eV on average, or as much as their size. Of the 16 classical barriers on the curves, 8 were under 0.1 eV, and the rest were 0.12 to 2.3 eV. So a high barrier or a small cross-section here doesn't show that the real capture is slow."}, "known_error": "A random sample, of 69 levels of 25 defects, was repeated in HSE06 in a cell about twice as large, at one k-point. In gaps over 2 eV the levels moved by 0.3% of the gap on average, the relaxation energies by 1.5% of their mean and the barriers by 5% of theirs. In narrower gaps those were 1.3%, 7% and 27%, the last mostly in a few cases. Cross-sections typically moved under twofold, but at worst by over 10⁵ (in Ge). By the later, fuller set of those repeats, about one in nine distances between the minima, and one in seven Huang–Rhys factors, moved by 10% or more. Searching 26 crossings in all coordinates changed their barriers by about 20% of their mean, and lowered 5 by over 0.1 eV. In a small cell, VASP's HSE06 repeated 172 sums of the two relaxation energies to 0.3% of their mean in the wider gaps, and to 0.5% in the narrower. In one more it ended in another electronic state, and was 55% higher. A barrier that rests on an extended curve is rough. Searching 61 defects again, with three times the random moves, found a lower state at 7 of their 183 stable charges (4%).", "definitions": "Q is the mass-weighted distance along the straight line from the higher charge's minimum (x = 0) to the lower's (x = 1). A charge's relaxation energy is its energy at the other's structure above its own minimum. Its phonon energy is from the cell's curvature along Q about that minimum, and its Huang–Rhys factor counts the phonons in its relaxation. A barrier on the curves is the least classical energy at which the two states meet, with the carrier at its band's edge. Tunnelling or a crossing off the line can make a real activation energy far lower, and a repulsive centre's field adds to it. Marcus's is (released − λ)²/4λ, for the mean relaxation energy λ, where the two are within twofold. A capture is inverted if it releases more than the final charge's relaxation energy. Light's energies are vertical ones, between the level and that band's edge. They're given where they lie in the gap and both charges keep the carrier on the defect, and don't show that it glows. A width is at half height, for a Gaussian. It takes one vibration along the line for all those in the cell, and so is narrower than they would give wherever soft and stiff ones both take part. A cross-section is for direct capture by many phonons alone, into one final structure, and is the coefficient over √(3kT/m), with the density-of-states mass. It leaves out capture through excited or hydrogen-like states, other vibrations, Auger capture and light, so a real one can be far larger. The carrier is taken to be in its band, though many oxides trap holes by themselves. A host's atom between the sites, with an empty site beside it, has sometimes just swung aside by about 1 Å, with its bonds whole. A small v is a vacancy.", "notes_with_values_in_HSE06_unless_they_name_another_method": ["Some of these results are doubtful; see the notes after them."], "band_gap_eV": {"HSE06": 3.14, "DD-r²SCAN": 3.5, "HISS": 3.68, "r²SCAN": 2.61}, "level_above_valence_band_eV": {"HSE06": 1.02, "DD-r²SCAN": 1.18, "HISS": 1.34, "r²SCAN": 0.68}, "distance_between_the_minima_u½Å": {"HSE06": 3.0, "DD-r²SCAN": 2.74, "HISS": 2.89, "r²SCAN": 2.82}, "longest_move_of_an_atom_Å": {"HSE06": 0.35, "DD-r²SCAN": 0.31, "HISS": 0.32, "r²SCAN": 0.33}, "part_of_each_relaxation_energy_from_ions_beyond_the_cell_eV": 0.09, "states": [{"charge": 2, "net_spin_μB": 1, "structure_in_HSE06": "One F lies 0.51 Å from a 4-fold site of C, with 2 Si at 1.86 to 1.90 Å.", "relaxation_energy_eV": {"HSE06": 1.06, "DD-r²SCAN": 1.05, "HISS": 1.17, "r²SCAN": 0.97}, "phonon_energy_meV": {"HSE06": 26, "DD-r²SCAN": 29, "HISS": 29, "r²SCAN": 27}, "Huang_Rhys_factor": {"HSE06": 38.0, "DD-r²SCAN": 34.0, "HISS": 39.0, "r²SCAN": 34.0}}, {"charge": 1, "net_spin_μB": 0, "structure_in_HSE06": "One F lies 0.87 Å from a 4-fold site of C, with 2 Si at 1.79 Å.", "relaxation_energy_eV": {"HSE06": 0.72, "DD-r²SCAN": 0.72, "HISS": 0.82, "r²SCAN": 0.64}, "phonon_energy_meV": {"HSE06": 33, "DD-r²SCAN": 34, "HISS": 35, "r²SCAN": 32}, "Huang_Rhys_factor": {"HSE06": 20.0, "DD-r²SCAN": 20.0, "HISS": 21.0, "r²SCAN": 18.0}}], "electron_capture": {"reaction": "F_C(+2) + e⁻ → F_C(+1)", "centre": "attractive", "energy_released_eV": {"HSE06": 2.12, "DD-r²SCAN": 2.33, "HISS": 2.34, "r²SCAN": 1.93}, "barrier_on_the_curves_eV": {"HSE06": "not found, as the level stops moving", "DD-r²SCAN": "not found, as the level stops moving", "HISS": "not found, as the level stops moving", "r²SCAN": "not found, as the level stops moving"}, "Marcus's_barrier_eV": {"HSE06": 0.43, "DD-r²SCAN": 0.58, "HISS": 0.46, "r²SCAN": 0.39}, "emitted_light_eV": {"HSE06": 1.4, "DD-r²SCAN": 1.6, "HISS": 1.53, "r²SCAN": 1.28}, "its_width_at_0_K_eV": {"HSE06": 0.31, "DD-r²SCAN": 0.32, "HISS": 0.33, "r²SCAN": 0.3}, "absorbed_light_that_frees_the_carrier_eV": {"DD-r²SCAN": 3.38, "HISS": 3.51}, "no_cross_section": "The curves give none."}, "hole_capture": {"reaction": "F_C(+1) + h⁺ → F_C(+2)", "centre": "repulsive", "energy_released_eV": {"HSE06": 1.02, "DD-r²SCAN": 1.18, "HISS": 1.34, "r²SCAN": 0.68}, "barrier_rests_on_an_extended_curve_in": "DD-r²SCAN and HISS", "barrier_on_the_curves_eV": {"HSE06": 0.0, "DD-r²SCAN": 0.0, "HISS": 0.01, "r²SCAN": 0.02}, "Marcus's_barrier_eV": {"HSE06": 0.0, "DD-r²SCAN": 0.02, "HISS": 0.03, "r²SCAN": 0.0}, "emitted_light_eV": {"DD-r²SCAN": 0.12, "HISS": 0.17}, "absorbed_light_that_frees_the_carrier_eV": {"HSE06": 1.74, "DD-r²SCAN": 1.9, "HISS": 2.16, "r²SCAN": 1.33}, "direct_multiphonon_cross_section_at_300_K_cm²": {"HSE06": 8.7e-18, "DD-r²SCAN": 6.8e-18, "HISS": 6.8e-18, "r²SCAN": 3.4e-18}, "its_range_among_the_hybrids_in_decades": 0.1, "in_HSE06": {"coupling_eV_per_u½Å": 0.011, "coupling_taken_at": "F_C(+2)", "Sommerfeld_factor_at_300_K": 0.0028, "coefficient_at_300_K_cm³_per_s": 8e-11, "cross_section_cm²": {"150 K": 1.8e-18, "450 K": 1.6e-17}, "its_activation_energy_near_300_K_eV": 0.05}}, "agreement_between_methods": {"the_level_lies": {"in the gap's lower half": "HSE06, DD-r²SCAN, HISS and r²SCAN"}, "the_electron's_capture_is": {"inverted": "HSE06, DD-r²SCAN, HISS and r²SCAN"}, "the_hole's_capture_is": {"not inverted": "HSE06 and r²SCAN", "inverted": "DD-r²SCAN and HISS"}, "range_of_λ_among_the_hybrids_as_percent_of_its_mean": 12}, "atoms_in_HSE06": {"orbital_that_takes_the_carrier": "By Löwdin's projections at x = 0.5 and one k-point, which can make like atoms differ, it has 27% on Si4 (mostly p) and 27% on Si3 (mostly p), and 8% on the half of the atoms that is furthest from the defect.", "bonds_and_near_distances_that_change_most_Å_from_+2_to_+1": ["Si3–Si4 3.49 → 2.88", "Si2–F1 1.904 → 1.790", "Si3–C1 1.843 → 1.956", "Si4–C2 1.843 → 1.953", "Si1–F1 1.858 → 1.790", "C3–Si4 1.826 → 1.863", "Si4–C4 1.829 → 1.864"], "columns": "atom | place at x = 0, in Å from the defect's middle | move to x = 1, in Å | moments at x = 0 and 1, in μB | Bader charges likewise", "nearest_atoms": ["F1 | 0.00 0.00 0.00 | -0.24 0.13 -0.22 | 0.08 0.00 | -0.99 -1.01", "Si1 | -1.38 0.80 0.96 | -0.03 0.02 -0.01 | 0.04 0.00 | 2.90 2.91", "Si2 | 0.32 -0.18 -1.87 | -0.03 0.02 -0.04 | 0.03 0.00 | 2.91 2.94", "Si3 | 0.39 -2.24 1.04 | 0.12 0.28 -0.01 | 0.20 0.00 | 2.55 2.16", "Si4 | 2.14 0.78 1.04 | -0.17 -0.25 -0.01 | 0.20 0.00 | 2.55 2.15", "C1 | -1.18 -2.86 0.30 | 0.07 0.09 0.01 | 0.01 0.00 | -2.85 -2.79", "C2 | 1.89 2.45 0.30 | -0.03 -0.10 0.01 | 0.01 0.00 | -2.85 -2.79", "C3 | 3.47 -0.22 0.29 | 0.03 -0.02 0.01 | 0.03 0.00 | -2.87 -2.87", "C4 | 1.92 0.69 2.86 | 0.01 -0.01 0.04 | 0.02 0.00 | -2.86 -2.87"]}, "curves_in_HSE06": {"columns": "x | Q in u½Å | the cell's energy in eV above its own minimum, of F_C(+2) | of F_C(+1). Brackets mark a point that the curve leaves out, as one charge's electrons are changing their state there or before it, and a dash one that wasn't obtained.", "points": ["-1.65 | -4.96 | 2.612 | (3.642)", "-1.28 | -3.85 | 1.437 | 2.485", "-0.92 | -2.77 | 0.667 | 1.693", "-0.42 | -1.25 | 0.119 | 1.009", "0.00 | 0.00 | 0.000 | 0.630", "0.25 | 0.75 | 0.049 | 0.418", "0.50 | 1.50 | 0.213 | 0.218", "0.75 | 2.25 | 0.515 | 0.063", "1.00 | 3.00 | 0.967 | 0.000", "1.39 | 4.16 | (1.771) | 0.204", "1.65 | 4.94 | – | 0.635", "1.92 | 5.76 | – | 1.440", "2.18 | 6.55 | – | 2.655"]}, "host_crystal": {"primitive_cell_Å": ["3.0779 0.0000 0.0000", "-1.5390 2.6655 0.0000", "0.0000 0.0000 10.0772"], "supercell_matrix": [[0, 4, 0], [2, -1, -1], [-5, -2, 0]], "nearest_image_Å": 12.3, "means_over_directions_in_r²SCAN": {"optical_permittivity": 6.64, "static_permittivity": 10.0, "mean_longitudinal_optical_phonon_meV": 121}, "masses_of_one_band_and_valley_in_HSE06": {"electron": {"density_of_states": 0.35, "harmonic_mean": 0.34}, "hole": {"density_of_states": 1.6, "harmonic_mean": 0.68}}}, "notes_on_the_results": {"notes_with_values_in_HSE06_unless_they_name_another_method": ["F_C(+2) is never the lowest charge (a negative U), by at least 0.10 eV: +3 and +1 are equal at 1.12 eV from the valence band's edge, though their lowest states and its own aren't all on one kind of site.", "In HSE06, DD-r²SCAN, HISS and r²SCAN the level stops moving along the line before it reaches the conduction band. An excited state, which an extended curve may follow, or other motions could still take it there, so this doesn't show that electrons are captured slowly."]}, "run_times": ["HSE06 relaxation and search for lower electronic states in our DFT code, 3 runs (160 atoms): 24 to 30 s each on one H100.", "HSE06 in our DFT code: both charges' relaxations, the points of both curves, and the searches for lower electronic states (160 atoms): 180 s on one H100.", "HSE06 relaxation of the perfect supercell, and band edges in the primitive cell, in our DFT code (160 atoms): 17 s on one H200.", "HSE06 electron–phonon couplings with the band edges in our DFT code (160 atoms): 136 s on one H100.", "DD-r²SCAN in our DFT code: both charges' relaxations, the points of both curves, and the searches for lower electronic states (160 atoms): 283 s on one H100.", "DD-r²SCAN relaxation of the perfect supercell, and band edges in the primitive cell, in our DFT code (160 atoms): 17 s on one H200.", "HISS in our DFT code: both charges' relaxations, the points of both curves, and the searches for lower electronic states (160 atoms): 320 s on one H100.", "HISS relaxation of the perfect supercell, and band edges in the primitive cell, in our DFT code (160 atoms): 24 s on one H200.", "r²SCAN in our DFT code: both charges' relaxations, the points of both curves, and the searches for lower electronic states (160 atoms): 2,058 s on 32 vCPUs (AMD EPYC).", "r²SCAN relaxation of the perfect supercell, and band edges in the primitive cell, in our DFT code (160 atoms): 28 s on 32 vCPUs (AMD EPYC)."]}